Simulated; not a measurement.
{"capacitor": "A film of polar (Pca2₁) Hf₀.₅Zr₀.₅O₂ (001), 10 cation planes thick, at the polar bulk's lattice, between N-ended TiN(111) electrodes", "model": "It's a periodic stack at 0 K, which starts as one domain with abrupt, coherent interfaces, though the search may move their outermost anions. One slab of the electrode joins the film's top to the next image's bottom, which shorts the capacitor. The cell's area is 79.2 Å², each plane has 6 of the film's cations, and the electrodes are strained onto it. The alloy is one ordered arrangement, with the same composition in every layer, so its gap can differ from a random alloy's. Unless a change is named, the film starts stoichiometric, with each face ending in half of a plane of O, one for each outermost cation. Polarisation is counted from the cubic fluorite's, with every O kept between its two planes of cations.", "method": "Plane-wave PAW DFT in VASP 6.6.1 at 520 eV, with 2 irreducible k-points, Gaussian smearing of 0.15 eV and no spin. For each face the learned potential PET-MAD proposed structures, from a basin-hopping search of the registry and the outermost atoms' places, at one orientation of the electrode. Where it found several low ones, they were ranked by three DFT steps each, in a film of 6 cation planes whose middle was held as in the bulk. The whole stack's atoms and its third cell vector were then relaxed in r²SCAN+rVV10, with PET-MAD proposing the steps. Every other method is a single point on that structure. A barrier is the distance from the Fermi level to the film's band edge, extrapolated to its outermost cations along the straight line of the electrostatic potential at its middle's atoms, whose slope is the field. In a polar (001) fluorite that line is fitted with a tail from each face, which falls to 31% a plane, so its field is the one that the middle would have without the faces' distortions. r²SCAN+rVV10's edges are those of a crystal that repeats the film's middle, on a Γ-centred mesh and without spin–orbit coupling. Each other method's edges are those, moved by its difference from r²SCAN+rVV10 in the bulk. r²SCAN+rVV10, PBEsol, LDA and RPBE, whose gaps are too small, are each self-consistent in the whole stack. The values with HSE06's edges keep r²SCAN+rVV10's potential and Fermi level in the stack. The polarisation is the Berry phase of the crystal that repeats the middle, and the displacement field adds the electrons' response to the film's field, by PBEsol's optical permittivity. A layer's offset is null where it lacks a fifth or more of the bulk's anions. A contact is a pair within 1.2 times the sum of its covalent radii, and isn't a bond where anions lie between two metals.", "known_errors": "These ideal interfaces miss our marks against measured ones, which are rough, oxidised and full of defects. Our 52 barriers with HSE06's edges are a mean of 0.6 eV (28%) off, counting three that we couldn't calculate as wholly wrong, and their changes between electrodes 0.47 eV (94%), with 71% of signs right. In GaN the Fermi level always came out too near the valence band, by up to 1.2 eV. In our own tests, HSE06 in the whole stack differed from its edges alone by a mean of 0.15 eV, and by up to 0.7 (25%). An electrode twice as thick moved two stacks' barriers by up to 0.07 eV (3%), and Quantum ESPRESSO matched VASP's PBEsol barriers to a mean of 0.01 eV (under 1%). The barriers' changes on switching also miss our mark. Eight are a mean of 0.7 eV (130%) from measured ones, which is worse than guessing no change. SrRuO₃'s screening length on BaTiO₃ is 2.1 and 3.4 times two measured ones. An electrode twice as thick moved two stacks' changes by 0.05 eV (14 and 10%). Faces of nearly the same energy can have very different barriers, and the search can miss a lower one. Between HfO₂, Hf₀.₅Zr₀.₅O₂ and ZrO₂ on one electrode, beyond the usual shift between those films, 30% of the barriers differed by over 0.25 eV (14% of their mean), and the worst by 2.5 eV, which can reverse the change on switching. So such a difference may come from the face that was found, and not from the film or electrode.", "numerical_checks": "The relaxation took 6 DFT points, and left a largest force of 0.010 eV/Å. With the faces' tails fitted, r²SCAN+rVV10's voltage across the film, as the top's barrier less the bottom's, is 1.65 V, where a plain line gives 1.35. A single point with spin ended with no moment over 0.05 µB. A finer k-mesh moves PBEsol's barriers by up to 0.029 eV (0.7% of its gap), and the voltage across the film from 1.554 to 1.543 V (by 1%).", "the_film's_bulk": {"lattice": "stress-free", "atoms_in_its_cell": 12, "that_cell's_r²SCAN+rVV10_edges_A": [5.245, 5.035, 5.057], "angles_deg": [90.0, 90.0, 90.0], "gaps_eV": {"r²SCAN+rVV10": 4.59, "PBEsol": 4.03, "LDA": 3.97, "RPBE": 4.14, "TASK": 5.33, "HSE06": 5.75}, "the_polar_phase's_r²SCAN+rVV10_polarisation_across_the_film_uC_per_cm2": 54.7, "its_PBEsol_optical_permittivity": 5.22}, "the_electrodes": {"crystal": "rock-salt TiN", "face": "N-ended TiN(111)", "r²SCAN+rVV10_bulk_a_b_c_A": [4.222, 4.222, 4.222], "principal_strains_to_fit_the_film_percent": [1.4, 1.2], "atomic_planes": 11, "atoms_in_its_first_plane": {"N": 10}}, "on_switching": {"about": "The downward state is the upward one inverted. Each polarity has its own lowest interfaces, so these include any change in their bonding or registry, which a real electrode may not follow. The effective screening length is ε₀ times the barrier's change over the displacement field's, and is negative where that bonding outweighs the imperfect screening.", "either_electrode": {"electron_barrier_with_the_polarisation_pointing_away_less_towards_it_eV": {"r²SCAN+rVV10": -1.65, "PBEsol": -1.55, "LDA": -1.52, "RPBE": -1.57, "the_methods_agree_in_sign": "yes", "PBEsol_on_a_finer_k-mesh": -1.54}, "r²SCAN+rVV10_effective_screening_length_A": -0.104}}, "polarised_upwards": {"outcome": "It stays polar, with 122% of the bulk's polarisation across its middle.", "between_the_outermost_cation_planes_A": 22.4, "barriers_at_the_bottom_and_top_eV": {"HSE06's edges on r²SCAN+rVV10's line-up": {"for_electrons": [3.04, 4.69], "for_holes": [2.75, 1.1]}, "r²SCAN+rVV10": {"for_electrons": [2.61, 4.27], "for_holes": [2.01, 0.36]}, "PBEsol": {"for_electrons": [2.29, 3.85], "for_holes": [1.77, 0.21]}, "LDA": {"for_electrons": [2.28, 3.81], "for_holes": [1.72, 0.2]}, "RPBE": {"for_electrons": [2.35, 3.92], "for_holes": [1.82, 0.25]}, "PBEsol_on_a_finer_k-mesh": {"for_electrons": [2.32, 3.86], "for_holes": [1.74, 0.2]}}, "upward_field_in_the_film_MV_per_cm": {"r²SCAN+rVV10": 7.4, "PBEsol": 6.9, "LDA": 6.8, "RPBE": 7.0}, "r²SCAN+rVV10_in_the_middle": {"upward_polarisation_of_its_structure_at_no_field_uC_per_cm2": 66.7, "upward_displacement_field_uC_per_cm2": 70.1, "strain_across_the_film_percent": -0.5}, "r²SCAN+rVV10_cation_planes_from_the_bottom": {"height_A": [0.0, 2.52, 5.05, 7.57, 10.09, 12.61, 15.12, 17.63, 20.08, 22.4], "cations'_offset_above_their_layer's_anions_A": [null, 0.34, 0.34, 0.35, 0.35, 0.35, 0.35, 0.37, 0.38, null], "that_offset_in_the_bulk_A": [0.29, 0.29, 0.29, 0.29, 0.29, 0.29, 0.29, 0.29, 0.29, 0.29], "states_at_the_Fermi_level_per_eV_and_cation": [0.00024, 1.3e-05, 9.5e-07, 8e-08, 7e-08, 4.5e-07, 3.7e-06, 3.3e-05, 0.00029, 0.004], "nearest_phase_of_each_pair_of_neighbouring_layers": ["polar upwards", "polar upwards", "polar upwards", "polar upwards", "polar upwards", "polar upwards", "polar upwards", "polar upwards", "polar upwards, but distorted"], "cations'_mean_Bader_charge_e": [2.62, 2.67, 2.67, 2.67, 2.67, 2.67, 2.67, 2.67, 2.67, 2.6]}, "r²SCAN+rVV10_interfaces": {"bottom": {"outermost_cations_to_the_electrode's_first_plane_A": 3.65, "that_plane's_buckling_A": 0.26, "outermost_non-metals'_heights_beyond_those_cations_A": {"O": [1.15, 1.24, 1.28, 1.29, 1.31, 1.36]}, "contacts_from_the_film_to_the_electrode": [{"pair": "O–Ti", "per_nm2": 8.8, "shortest_and_mean_A": [1.94, 2.06]}, {"pair": "Hf–Ti", "per_nm2": 5.0, "shortest_and_mean_A": [3.09, 3.5]}, {"pair": "Zr–Ti", "per_nm2": 5.0, "shortest_and_mean_A": [3.29, 3.63]}], "Bader_charge_of_the_electrode's_nearer_half_e_per_nm2": 2.6, "outermost_non-metals'_mean_Bader_charges_e": {"O": -1.28}, "search": "PET-MAD relaxed 192 structures, and DFT tried 4. In J/m² over the chosen one they had 0.00, 0.02, 0.00, 0.10 in r²SCAN+rVV10, roughly, and 0.00, 0.04, 0.07, 0.11 on PET-MAD."}, "top": {"outermost_cations_to_the_electrode's_first_plane_A": 2.15, "that_plane's_buckling_A": 0.13, "outermost_non-metals'_heights_beyond_those_cations_A": {"O": [-0.12, -0.1, -0.1, -0.08, -0.03, 0.55]}, "contacts_from_the_film_to_the_electrode": [{"pair": "O–Ti", "per_nm2": 1.3, "shortest_and_mean_A": [1.99, 1.99]}, {"pair": "Hf–N", "per_nm2": 6.3, "shortest_and_mean_A": [2.27, 2.57]}, {"pair": "Zr–N", "per_nm2": 7.6, "shortest_and_mean_A": [2.3, 2.6]}, {"pair": "Zr–Ti", "per_nm2": 11.4, "shortest_and_mean_A": [3.13, 3.52]}, {"pair": "Hf–Ti", "per_nm2": 11.4, "shortest_and_mean_A": [3.24, 3.55]}], "the_film_is_reconstructed_here": "Its atoms under the outermost cations lie up to 0.7 Å from the bulk's sites.", "Bader_charge_of_the_electrode's_nearer_half_e_per_nm2": -3.32, "outermost_non-metals'_mean_Bader_charges_e": {"O": -1.26}, "search": "PET-MAD relaxed 192 structures, and DFT tried 4. In J/m² over the chosen one they had 0.00, 0.02, 0.03, 0.18 in r²SCAN+rVV10, roughly, and 0.00, 0.01, 0.03, 0.10 on PET-MAD."}}, "r²SCAN+rVV10_structure": {"formula": "O120Hf30Zr30N60Ti50", "cell_A": [[5.245, 0.0, 0.0], [0.005, 15.105, 0.0], [1.267, 0.941, 39.917]], "only_these_atoms_are_printed": "those from 0.7 Å inside the outermost cations' planes to 3.7 Å outside", "atoms_x_y_z_A": "N 3.00 13.09 -3.63; N 0.40 2.34 -3.62; N 0.36 14.48 -3.61; N 0.34 5.48 -3.59; N 0.37 11.53 -3.55; N 3.03 0.99 -3.53; Ti 2.15 14.54 -2.83; Ti 4.90 3.86 -2.81; Ti 4.69 12.97 -2.65; O 3.52 14.32 -1.36; O 0.94 13.79 -1.31; O 1.00 3.96 -1.29; O 3.94 11.78 -1.28; O 3.77 3.88 -1.24; O 3.52 8.90 -1.15; Hf 4.63 10.25 -0.07; Zr 2.45 12.78 -0.07; Zr 2.42 2.86 -0.06; Hf 5.00 15.05 0.01; Hf 5.08 4.91 0.09; Zr 2.53 7.76 0.09; O 0.65 6.74 0.45; O 0.67 1.69 0.49; O 3.30 1.08 0.56; O 0.71 11.74 0.61; O 3.33 6.00 0.64; O 2.06 6.97 22.28; O 2.10 1.93 22.30; O 4.70 0.70 22.30; O 4.67 5.76 22.32; Hf 0.14 7.57 22.34; Hf 0.18 2.51 22.36; Zr 2.79 0.10 22.37; O 2.04 12.05 22.37; Zr 2.66 10.17 22.39; Hf 0.18 12.72 22.46; Zr 2.78 5.13 22.48; O 4.49 10.97 22.95; N 3.28 9.33 24.48; N 0.77 13.98 24.48; N 3.39 3.46 24.51; N 0.66 7.93 24.52; N 0.82 4.90 24.55; N 0.67 1.95 24.58; N 0.99 10.97 24.59; N 3.29 0.40 24.60; N 3.35 6.38 24.61; N 3.43 12.59 24.61; Ti 4.33 10.92 24.93; Ti 1.60 6.43 25.42; Ti 1.56 0.40 25.44; Ti 4.29 4.92 25.44; Ti 1.64 3.42 25.44; Ti 4.19 1.93 25.45; Ti 4.19 7.93 25.47; Ti 4.28 14.00 25.47; Ti 1.72 12.49 25.49; Ti 1.59 9.45 25.50"}}, "notes_on_the_results": {"doubts": ["In this stack, the bottom electrode's plane 2, counted from the film, rearranged, with atoms 0.8 Å (rms) from its crystal's sites."]}, "run_times": ["r²SCAN+rVV10 relaxation of the film's bulk crystal in VASP (12 atoms): 974 s on 32 vCPUs (AMD EPYC).", "r²SCAN+rVV10, PBEsol, LDA, RPBE, TASK band edges of the film's bulk crystal in VASP (12 atoms): 110 s on 32 vCPUs (AMD EPYC).", "HSE06 band edges of the film's bulk crystal in VASP (12 atoms): 2,856 s on 32 vCPUs (AMD EPYC).", "r²SCAN+rVV10 Berry phases and PBEsol optical permittivity of the film's bulk crystal in VASP (12 atoms): 1,084 s on 32 vCPUs (AMD EPYC).", "r²SCAN+rVV10 relaxation of an electrode's bulk crystal in VASP (8 atoms): 752 s on 16 vCPUs (AMD EPYC).", "search for an interface's structure with the learned potential PET-MAD, 2 runs (182 atoms): 984 to 1,225 s each on 32 vCPUs (AMD EPYC).", "first relaxation of a capacitor with the learned potential PET-MAD, 8 runs (218 to 290 atoms): 18 to 27 s each on 8 vCPUs (AMD EPYC, Intel Xeon).", "r²SCAN+rVV10 relaxation of a capacitor in VASP, with steps from PET-MAD, 9 runs (218 to 290 atoms): 4,741 to 18,338 s each on 32 vCPUs (AMD EPYC, Intel Xeon).", "r²SCAN+rVV10 single point of a capacitor in VASP, with Bader charges by critic2 (290 atoms): 9,746 s on 32 vCPUs (AMD EPYC).", "PBEsol, LDA, RPBE single points of a capacitor in VASP (290 atoms): 5,177 s on 32 vCPUs (Intel Xeon).", "single points of a capacitor in VASP, with no result as it passed its time limit: 28,804 s on 32 vCPUs (AMD EPYC).", "PBEsol single point of a capacitor in VASP (290 atoms): 6,133 s on 60 vCPUs (Intel Xeon).", "r²SCAN+rVV10 single point of a capacitor with spin in VASP (290 atoms): 9,370 s on 32 vCPUs (AMD EPYC).", "single points of a capacitor in VASP, with no result: 7,474 s on 32 vCPUs (Intel Xeon).", "r²SCAN+rVV10 band edges and Berry phase of a crystal that repeats the film's middle in VASP (12 atoms): 74 s on 32 vCPUs (Intel Xeon)."]}